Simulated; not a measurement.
{"formula": "Yb2V2O7", "space_group": "Fd-3m", "property": "magnetic ground state among collinear orders", "method": {"name": "r²SCAN+U (U = 1 eV on V)", "program": "dft", "known_error": "On oxides and halides with a U in our tests, it told rightly whether a magnet has a net moment or is an antiferromagnet in 158 of 184, missed measured ordered moments by 0.3 μB on average, and gave an order to 10 of 11 that really have none."}, "notes": ["The moments are spins alone, and a site's is that within a sphere whose radius is about 0.4 of its atom's shortest bond.", "A label such as O1 counts that element's sites, in the structure's order.", "The values with spin–orbit coupling rest on a further run, with no atom moved and the spins started along c. All the others leave it out.", "The polarisation is averaged over about 0.1 eV, and is negative since it favours the spin of the negative moments.", "One compound that might be among its lowest competing phases, Yb₂V₃O₉ (structure by analogy, space group P1, with 28 atoms in its primitive cell), went uncalculated, so the energy above the hull may be too low.", "A real form can lie above another if it is made at high pressure or temperature. DFT can also misrank two forms, as r²SCAN puts rutile above anatase, and hcp Co above bcc.", "r²SCAN binds trivalent Yb too weakly, by about 0.6 eV for each Yb atom beyond its usual error, and divalent YbCl₂ by 0.4, in our tests against measurement. It also puts Yb's filled 4f levels too high, which narrows the gap of a compound of divalent Yb or closes it."], "caution": "Some of these results are doubtful; see the notes after them.", "values": {"magnetic_order": "ferrimagnetic", "kind_of_order_is_decided_in_this_method": false, "net_moment_μB_per_formula_unit": 0.0, "site_moments_μB": {"Yb": 0.88, "V": -0.82, "O1": 0.05, "O2": 0.04}, "spin_polarisation_at_fermi_level_percent": -100, "whole_band_gap_of_the_insulating_spin_eV": 2.64, "with_spin_orbit": {"sizes_of_spin_moments_μB": {"Yb": 0.74, "V": 0.77}, "net_spin_moment_μB_per_formula_unit": 0.17}, "without_it_on_the_same_k_points": {"sizes_of_spin_moments_μB": {"Yb": 0.88, "V": 0.82}, "net_spin_moment_μB_per_formula_unit": 0.0}, "list_of_orders": [{"order": "the ground state's order (spins opposed in none of the V–V pairs at 3.51 Å, none of the Yb–Yb pairs at 3.51 Å and all of the V–Yb pairs at 3.51 Å)", "energy_meV_per_magnetic_atom": 0}, {"order": "spins opposed in none of the V–V pairs at 3.51 Å, 2/3 of the Yb–Yb pairs at 3.51 Å and half of the V–Yb pairs at 3.51 Å", "energy_meV_per_magnetic_atom": 2.3}, {"order": "spins opposed in none of the V–V pairs at 3.51 Å, half of the Yb–Yb pairs at 3.51 Å and 1/4 of the V–Yb pairs at 3.51 Å", "energy_meV_per_magnetic_atom": 2.6}, {"order": "the ground state's order (spins opposed in none of the V–V pairs at 3.51 Å, none of the Yb–Yb pairs at 3.51 Å and all of the V–Yb pairs at 3.51 Å) with other moments on V", "energy_meV_per_magnetic_atom": 36}]}, "measured": ["The measured magnetic order of its V atoms is ferromagnetic, with non-collinear order of Yb below 15 K, by magnetic susceptibility and neutron scattering, on a single crystal (Dun et al., Physical Review B, 2015).", "The measured net moment is 5.3 ± 0.1 μB per formula unit, at 4.2 K, by bulk magnetic measurements (Soderholm et al., Journal of Solid State Chemistry, 1980). In Yb the orbital moment adds to the spin and is the larger, so the measured moment can't be compared with a calculated spin, and any nearness of the two is chance.", "A real order can be non-collinear, or repeat over a longer distance than any of the few arrangements that are calculated.", "A measured moment includes the orbital part, which a calculation without spin–orbit coupling leaves out.", "Measured: net moment 0.482 μB/atom (give or take 0.1, at 4.2 K, by bulk magnetic measurements).", "Measured: saturation moment per atom 0.487 μB (pyrochlore, 4.2 K, fields up to 1.5 T)."], "structure": {"origin_choice": 2, "cell": {"a": 9.922}, "sites": [["Yb", "16c", 0, 0, 0], ["V", "16d", 0.5, 0.5, 0.5], ["O", "8a", 0.125, 0.125, 0.125], ["O", "48f", 0.419, 0.125, 0.125]], "relaxed_in": "r²SCAN+U (U = 1 eV on V)", "starting_structure": "a calculated one from the Materials Project"}, "ground_state": {"method": "r²SCAN+U", "program": "dft", "energy_above_hull_meV_per_atom": 23}, "notes_on_the_results": {"notes": ["By their coarse meshes of k-points, the list's energies can be several meV off.", "Another structure of this formula, one built by analogy with a form of Ca₂V₂O₇, in space group P-1, lies 12 meV per atom below the crystal.", "The magnetic order is undecided, since the lowest states are too close to rank with confidence. One of them has a net moment of 1.9 μB per formula unit, and the values are for another. Spins are opposed in all of the V–Yb pairs at 3.51 Å and in none of the Yb–Yb pairs at 3.51 Å.", "This is the lowest state found from 24 collinear starts. The list's distances and energies, per Yb or V atom, are from rougher runs with fewer k-points, on the structure relaxed from parallel spins. Some spins of a parallel start turned over by themselves, so there is no relaxed parallel state to compare with. The list leaves out further states, from +5.5 up.", "The electrons with a U may settle in several states, and this is the lowest that a search found in this cell.", "It is a half-metal, with its gap in the spin of the positive moments.", "The crystal comes out as a metal with its U, which suits insulators: a U favours moments, and an order of charges or orbitals that would open a gap can be missed.", "Spin–orbit coupling takes the ground state's density of states at the Fermi level from 0.55 to 0.90 per eV per atom. So large a change may come from a sharp peak, and is then unreliable."]}}